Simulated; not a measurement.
{"formula": "Rb4Mg3H10", "space_group": "Cmce", "property": "self-trapping of a carrier as a small polaron", "of": {"carrier": "electron"}, "method": {"name": "r²SCAN supercell at one k-point, searched from several distortions in PBEsol, with the carrier's self-interaction avoided by taking its energy from an orbital of the distorted, neutral cell and its forces from a run with a twentieth of it, and corrected for the cell's size", "program": "VASP 6.6.1, with our DFT code for the permittivities, and pydefect 0.10.1 for the correction", "known_error": "In 34 cases in oxides and halides, of which only three were free holes, it agreed with measurement on whether a carrier traps itself."}, "notes": ["The remaining notes are on the crystal's structure and ground state.", "The gap in r²SCAN is typically 20 to 30% too narrow, by our tests."], "caution": "Some of these results are doubtful; see the notes after them.", "values": {"trapping_energy_eV": null}, "structure": {"cell": {"a": 6.004, "b": 14.091, "c": 13.393}, "sites": [["Rb", "8f", 0, 0.04, 0.3611], ["Rb", "8f", 0, 0.243, 0.1042], ["Mg", "4a", 0, 0, 0], ["Mg", "8f", 0, 0.1239, 0.844], ["H", "8e", 0.25, 0.3856, 0.25], ["H", "8f", 0, 0.0252, 0.1447], ["H", "8f", 0, 0.2426, 0.3554], ["H", "16g", 0.2135, 0.0988, 0.9616]], "relaxed_in": "r²SCAN", "starting_structure": "a calculated one from the Materials Project"}, "ground_state": {"method": "r²SCAN", "program": "our DFT code", "energy_above_hull_meV_per_atom": 0, "magnetic_order": "none"}, "notes_on_the_results": {"notes": ["The supercell has 102 atoms, and its images lie 11.4 Å apart. In that cell, at one mean-value k-point, away from Γ, VASP relaxed five starting distortions with PBEsol, in which none bound the electron, and then the likeliest of them with r²SCAN. In r²SCAN, at that k-point, the undistorted cell's lowest empty orbital is 90% on Rb and 10% on Mg, counting only what lies within spheres about the atoms, which would miss much of it if it is s-like. The electron's level is the energy of the lowest empty orbital of the distorted, neutral cell.", "The numbers below aren't settled, and the electron may not be trapped at all, since it is spread over many atoms, and bound only by the correction for the cell's size.", "The electron may trap itself, but gains only 0.09 eV over a free one at the conduction-band bottom, which is within this method's error. Its level lies 0.88 eV below that edge, and the distortion costs 0.79 eV of that. In this small cell the electron is on the verge of spreading out, so these numbers are for the lowest-energy structure in which it stayed localised. The true polaron may be a little wider, with a slightly different energy, and its level's depth is less certain than usual.", "23% of its orbital is on one Rb, with 48% in all on five more Rb, up to 5.0 Å away. The first Rb's 9 bonds to H, of 2.96 to 3.18 Å, change by between −0.03 and +0.22 Å. Farther out, one H at 3.36 Å moves most, by 0.65 Å outwards.", "These energies already include pydefect's correction for the cell's small size, mostly for the ions' polarisation beyond it. It lowers the electron's energy by 0.33 eV and deepens its level by 0.67 eV, but those parts depend on the supercell, and only the totals belong to the crystal. The correction uses a high-frequency permittivity of 2.9 to 3.0 by axis, and a static permittivity of 6.8 to 10.8 by axis.", "Starting from a distortion around Mg didn't leave the electron there in PBEsol.", "Hopping barrier: not settled, since hops are searched for in PBEsol, which doesn't hold the electron in this state."]}, "run_times": {"this_property": ["Our DFT code, r²SCAN single point (34 atoms, 16 k-points): 17 s on 4 vCPUs (Intel Xeon).", "Our DFT code, r²SCAN DFPT Γ-point phonons, permittivity and Born charges with their ground state (34 atoms, 16 k-points, further k-points of its own for the field's response): 1.7 min on 16 vCPUs (Intel Xeon).", "pydefect, finite-size charge corrections: 7 s on 4 vCPUs (AMD EPYC)."]}}